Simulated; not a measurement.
{"series": "recombinative desorption, as the reaction changes (crystal: Si; face: (001)-2×1; cover of the other sites: H; site: facing atoms of two dimer rows; site's atoms: Ge and Ge)", "what_changes": "the reaction", "about": "These values are gathered from the members' own records, and the series may have further members that aren't given here. A pair of members is compared in the methods that have both. The methods disagree on it if two put it in opposite orders, each by more than any stated margin, and it's otherwise too close to tell if one is within that margin. Signs are counted likewise. A percentage is null where the mean size is within the margin. Agreement between methods doesn't show that they're right.", "quantities": [{"quantity": "the barrier from the lowest earlier minimum on the surface to the saddle, in eV", "methods_and_checks": [{"for": ["Br* + H* → HBr(g), at facing atoms of two dimer rows (Ge–Br and Ge–H)", "Cl* + H* → HCl(g), at facing atoms of two dimer rows (Ge–Cl and Ge–H)"], "about": "Plane-wave PAW DFT on slabs in the DFT code, with no zero-point terms. A learned potential proposed the structures, r²SCAN+rVV10 converged them, and any other method is a single point on those. This sort of step missed our check against measurements. Against 6 measured barriers to the desorption of H₂ from Si, Ge and diamond, and of HCl and HBr from Ge, with zero-point terms added and the lowest of our mechanisms for each, r²SCAN+rVV10 was off by 0.33 eV on average (15% of their mean size), and too high in 4. On the same structures the error was 0.34 eV (15%) in HSE06-D3(BJ), 0.43 eV (19%) in rev-vdW-DF2, 0.49 eV (21%) in RPBE. Of 8 differences over 0.3 eV between those cases, r²SCAN+rVV10 had the right sign in 8, and was off by 0.63 eV (39%) on average. Most of the references rest on desorption peaks with an assumed prefactor, and are uncertain by about 15%. The largest misses, on diamond, are each for one mechanism. RPBE has no dispersion term, so can put a state that dispersion binds, as it does a large adsorbed molecule, far too high. The methods' agreement is therefore also counted without it."}, {"for": ["CH₃* + H* → CH₄(g), at facing atoms of two dimer rows (Ge–CH₃ and Ge–H)", "H* + H* → H₂(g), at facing atoms of two dimer rows (Ge–H and Ge–H)"], "about": "Plane-wave PAW DFT on slabs in the DFT code, with no zero-point terms. A learned potential proposed the structures, r²SCAN+rVV10 converged them, and any other method is a single point on those. This sort of step missed our check against measurements. Against 6 measured barriers to the desorption of H₂ from Si, Ge and diamond, and of HCl and HBr from Ge, with zero-point terms added and the lowest of our mechanisms for each, r²SCAN+rVV10 was off by 0.33 eV on average (15% of their mean size), and too high in 4. On the same structures the error was 0.34 eV (15%) in HSE06-D3(BJ), 0.43 eV (19%) in rev-vdW-DF2, 0.49 eV (21%) in RPBE. Of 8 differences over 0.3 eV between those cases, r²SCAN+rVV10 had the right sign in 8, and was off by 0.63 eV (39%) on average. Most of the references rest on desorption peaks with an assumed prefactor, and are uncertain by about 15%. The largest misses, on diamond, are each for one mechanism. RPBE has no dispersion term, so can put a state that dispersion binds, as it does a large adsorbed molecule, far too high. The methods' agreement is therefore also counted without it. A value “on a cluster” is a hybrid's on the slab, corrected to the named method on a cluster that is cut from it, and so isn't independent of that hybrid's."}], "members": [{"member": "Br* + H* → HBr(g), at facing atoms of two dimer rows (Ge–Br and Ge–H)", "note": "No saddle was found, and the barrier is unknown."}, {"member": "CH₃* + H* → CH₄(g), at facing atoms of two dimer rows (Ge–CH₃ and Ge–H)", "note": "Its own record lists a doubt.", "r²SCAN+rVV10": 2.27, "HSE06-D3(BJ)": 2.43, "rev-vdW-DF2": 2.04, "RPBE": 2.23, "ωB97M-V on a cluster": 2.97}, {"member": "Cl* + H* → HCl(g), at facing atoms of two dimer rows (Ge–Cl and Ge–H)", "note": "No saddle was found, and the barrier is unknown."}, {"member": "H* + H* → H₂(g), at facing atoms of two dimer rows (Ge–H and Ge–H)", "note": "Its own record lists a doubt.", "r²SCAN+rVV10": 2.06, "HSE06-D3(BJ)": 2.12, "rev-vdW-DF2": 1.75, "RPBE": 1.82, "ωB97M-V on a cluster": 2.68}], "agreement": {"margin": 0.03, "all methods but RPBE and ωB97M-V on a cluster": {"on_each_member's_sign": {"agree": 2, "disagree": 0}, "on_each_pair's_order": {"agree": 1, "disagree": 0}}, "all methods": {"on_each_member's_sign": {"agree": 2, "disagree": 0}, "on_each_pair's_order": {"agree": 1, "disagree": 0}}, "HSE06-D3(BJ) against r²SCAN+rVV10": {"on_each_member's_sign": {"agree": 2, "disagree": 0}, "on_each_pair's_order": {"agree": 1, "disagree": 0}, "mean_difference": 0.11, "mean_absolute_difference_as_percent_of_the_mean_size": 5.1, "mean_absolute_difference_in_changes_between_members_as_percent_of_their_mean_size": 47.6}, "rev-vdW-DF2 against r²SCAN+rVV10": {"on_each_member's_sign": {"agree": 2, "disagree": 0}, "on_each_pair's_order": {"agree": 1, "disagree": 0}, "mean_difference": -0.27, "mean_absolute_difference_as_percent_of_the_mean_size": 12.5, "mean_absolute_difference_in_changes_between_members_as_percent_of_their_mean_size": 38.1}, "RPBE against r²SCAN+rVV10": {"on_each_member's_sign": {"agree": 2, "disagree": 0}, "on_each_pair's_order": {"agree": 1, "disagree": 0}, "mean_difference": -0.14, "mean_absolute_difference_as_percent_of_the_mean_size": 6.5, "mean_absolute_difference_in_changes_between_members_as_percent_of_their_mean_size": 95.2}, "ωB97M-V on a cluster against r²SCAN+rVV10": {"on_each_member's_sign": {"agree": 2, "disagree": 0}, "on_each_pair's_order": {"agree": 1, "disagree": 0}, "mean_difference": 0.66, "mean_absolute_difference_as_percent_of_the_mean_size": 30.5, "mean_absolute_difference_in_changes_between_members_as_percent_of_their_mean_size": 38.1}}}, {"quantity": "the largest rise on the whole way from the reactants to the products, any desorption included, in eV", "methods_and_checks": [{"for": ["Br* + H* → HBr(g), at facing atoms of two dimer rows (Ge–Br and Ge–H)", "Cl* + H* → HCl(g), at facing atoms of two dimer rows (Ge–Cl and Ge–H)"], "about": "Plane-wave PAW DFT on slabs in the DFT code, with no zero-point terms. A learned potential proposed the structures, r²SCAN+rVV10 converged them, and any other method is a single point on those. This sort of step missed our check against measurements. Against 6 measured barriers to the desorption of H₂ from Si, Ge and diamond, and of HCl and HBr from Ge, with zero-point terms added and the lowest of our mechanisms for each, r²SCAN+rVV10 was off by 0.33 eV on average (15% of their mean size), and too high in 4. On the same structures the error was 0.34 eV (15%) in HSE06-D3(BJ), 0.43 eV (19%) in rev-vdW-DF2, 0.49 eV (21%) in RPBE. Of 8 differences over 0.3 eV between those cases, r²SCAN+rVV10 had the right sign in 8, and was off by 0.63 eV (39%) on average. Most of the references rest on desorption peaks with an assumed prefactor, and are uncertain by about 15%. The largest misses, on diamond, are each for one mechanism. RPBE has no dispersion term, so can put a state that dispersion binds, as it does a large adsorbed molecule, far too high. The methods' agreement is therefore also counted without it."}, {"for": ["CH₃* + H* → CH₄(g), at facing atoms of two dimer rows (Ge–CH₃ and Ge–H)", "H* + H* → H₂(g), at facing atoms of two dimer rows (Ge–H and Ge–H)"], "about": "Plane-wave PAW DFT on slabs in the DFT code, with no zero-point terms. A learned potential proposed the structures, r²SCAN+rVV10 converged them, and any other method is a single point on those. This sort of step missed our check against measurements. Against 6 measured barriers to the desorption of H₂ from Si, Ge and diamond, and of HCl and HBr from Ge, with zero-point terms added and the lowest of our mechanisms for each, r²SCAN+rVV10 was off by 0.33 eV on average (15% of their mean size), and too high in 4. On the same structures the error was 0.34 eV (15%) in HSE06-D3(BJ), 0.43 eV (19%) in rev-vdW-DF2, 0.49 eV (21%) in RPBE. Of 8 differences over 0.3 eV between those cases, r²SCAN+rVV10 had the right sign in 8, and was off by 0.63 eV (39%) on average. Most of the references rest on desorption peaks with an assumed prefactor, and are uncertain by about 15%. The largest misses, on diamond, are each for one mechanism. RPBE has no dispersion term, so can put a state that dispersion binds, as it does a large adsorbed molecule, far too high. The methods' agreement is therefore also counted without it. A value “on a cluster” is a hybrid's on the slab, corrected to the named method on a cluster that is cut from it, and so isn't independent of that hybrid's."}], "members": [{"member": "Br* + H* → HBr(g), at facing atoms of two dimer rows (Ge–Br and Ge–H)", "note": "No saddle was found, and the barrier is unknown."}, {"member": "CH₃* + H* → CH₄(g), at facing atoms of two dimer rows (Ge–CH₃ and Ge–H)", "note": "Its own record lists a doubt.", "r²SCAN+rVV10": 2.27, "HSE06-D3(BJ)": 2.43, "rev-vdW-DF2": 2.04, "RPBE": 2.23, "ωB97M-V on a cluster": 2.97}, {"member": "Cl* + H* → HCl(g), at facing atoms of two dimer rows (Ge–Cl and Ge–H)", "note": "No saddle was found, and the barrier is unknown."}, {"member": "H* + H* → H₂(g), at facing atoms of two dimer rows (Ge–H and Ge–H)", "note": "Its own record lists a doubt.", "r²SCAN+rVV10": 2.06, "HSE06-D3(BJ)": 2.12, "rev-vdW-DF2": 1.75, "RPBE": 1.82, "ωB97M-V on a cluster": 2.68}], "agreement": {"margin": 0.03, "all methods but RPBE and ωB97M-V on a cluster": {"on_each_member's_sign": {"agree": 2, "disagree": 0}, "on_each_pair's_order": {"agree": 1, "disagree": 0}}, "all methods": {"on_each_member's_sign": {"agree": 2, "disagree": 0}, "on_each_pair's_order": {"agree": 1, "disagree": 0}}, "HSE06-D3(BJ) against r²SCAN+rVV10": {"on_each_member's_sign": {"agree": 2, "disagree": 0}, "on_each_pair's_order": {"agree": 1, "disagree": 0}, "mean_difference": 0.11, "mean_absolute_difference_as_percent_of_the_mean_size": 5.1, "mean_absolute_difference_in_changes_between_members_as_percent_of_their_mean_size": 47.6}, "rev-vdW-DF2 against r²SCAN+rVV10": {"on_each_member's_sign": {"agree": 2, "disagree": 0}, "on_each_pair's_order": {"agree": 1, "disagree": 0}, "mean_difference": -0.27, "mean_absolute_difference_as_percent_of_the_mean_size": 12.5, "mean_absolute_difference_in_changes_between_members_as_percent_of_their_mean_size": 38.1}, "RPBE against r²SCAN+rVV10": {"on_each_member's_sign": {"agree": 2, "disagree": 0}, "on_each_pair's_order": {"agree": 1, "disagree": 0}, "mean_difference": -0.14, "mean_absolute_difference_as_percent_of_the_mean_size": 6.5, "mean_absolute_difference_in_changes_between_members_as_percent_of_their_mean_size": 95.2}, "ωB97M-V on a cluster against r²SCAN+rVV10": {"on_each_member's_sign": {"agree": 2, "disagree": 0}, "on_each_pair's_order": {"agree": 1, "disagree": 0}, "mean_difference": 0.66, "mean_absolute_difference_as_percent_of_the_mean_size": 30.5, "mean_absolute_difference_in_changes_between_members_as_percent_of_their_mean_size": 38.1}}}, {"quantity": "the reaction energy, in eV", "methods_and_checks": [{"for": ["Br* + H* → HBr(g), at facing atoms of two dimer rows (Ge–Br and Ge–H)", "Cl* + H* → HCl(g), at facing atoms of two dimer rows (Ge–Cl and Ge–H)"], "about": "Plane-wave PAW DFT on slabs in the DFT code, with no zero-point terms. A learned potential proposed the structures, r²SCAN+rVV10 converged them, and any other method is a single point on those. This sort of step missed our check against measurements. Against 6 measured barriers to the desorption of H₂ from Si, Ge and diamond, and of HCl and HBr from Ge, with zero-point terms added and the lowest of our mechanisms for each, r²SCAN+rVV10 was off by 0.33 eV on average (15% of their mean size), and too high in 4. On the same structures the error was 0.34 eV (15%) in HSE06-D3(BJ), 0.43 eV (19%) in rev-vdW-DF2, 0.49 eV (21%) in RPBE. Of 8 differences over 0.3 eV between those cases, r²SCAN+rVV10 had the right sign in 8, and was off by 0.63 eV (39%) on average. Most of the references rest on desorption peaks with an assumed prefactor, and are uncertain by about 15%. The largest misses, on diamond, are each for one mechanism. RPBE has no dispersion term, so can put a state that dispersion binds, as it does a large adsorbed molecule, far too high. The methods' agreement is therefore also counted without it."}, {"for": ["CH₃* + H* → CH₄(g), at facing atoms of two dimer rows (Ge–CH₃ and Ge–H)", "H* + H* → H₂(g), at facing atoms of two dimer rows (Ge–H and Ge–H)"], "about": "Plane-wave PAW DFT on slabs in the DFT code, with no zero-point terms. A learned potential proposed the structures, r²SCAN+rVV10 converged them, and any other method is a single point on those. This sort of step missed our check against measurements. Against 6 measured barriers to the desorption of H₂ from Si, Ge and diamond, and of HCl and HBr from Ge, with zero-point terms added and the lowest of our mechanisms for each, r²SCAN+rVV10 was off by 0.33 eV on average (15% of their mean size), and too high in 4. On the same structures the error was 0.34 eV (15%) in HSE06-D3(BJ), 0.43 eV (19%) in rev-vdW-DF2, 0.49 eV (21%) in RPBE. Of 8 differences over 0.3 eV between those cases, r²SCAN+rVV10 had the right sign in 8, and was off by 0.63 eV (39%) on average. Most of the references rest on desorption peaks with an assumed prefactor, and are uncertain by about 15%. The largest misses, on diamond, are each for one mechanism. RPBE has no dispersion term, so can put a state that dispersion binds, as it does a large adsorbed molecule, far too high. The methods' agreement is therefore also counted without it. A value “on a cluster” is a hybrid's on the slab, corrected to the named method on a cluster that is cut from it, and so isn't independent of that hybrid's."}], "members": [{"member": "Br* + H* → HBr(g), at facing atoms of two dimer rows (Ge–Br and Ge–H)", "note": "Its own record lists a doubt.", "r²SCAN+rVV10": 2.63, "HSE06-D3(BJ)": 2.69, "rev-vdW-DF2": 2.52, "RPBE": 2.15}, {"member": "CH₃* + H* → CH₄(g), at facing atoms of two dimer rows (Ge–CH₃ and Ge–H)", "note": "Its own record lists a doubt.", "r²SCAN+rVV10": 1.36, "HSE06-D3(BJ)": 1.41, "rev-vdW-DF2": 1.29, "RPBE": 0.94}, {"member": "Cl* + H* → HCl(g), at facing atoms of two dimer rows (Ge–Cl and Ge–H)", "note": "Its own record lists a doubt.", "r²SCAN+rVV10": 2.44, "HSE06-D3(BJ)": 2.46, "rev-vdW-DF2": 2.34, "RPBE": 2.0}, {"member": "H* + H* → H₂(g), at facing atoms of two dimer rows (Ge–H and Ge–H)", "note": "Its own record lists a doubt.", "r²SCAN+rVV10": 1.77, "HSE06-D3(BJ)": 1.82, "rev-vdW-DF2": 1.64, "RPBE": 1.47}], "agreement": {"margin": 0.03, "all methods but RPBE": {"on_each_member's_sign": {"agree": 4, "disagree": 0}, "on_each_pair's_order": {"agree": 6, "disagree": 0}}, "all methods": {"on_each_member's_sign": {"agree": 4, "disagree": 0}, "on_each_pair's_order": {"agree": 6, "disagree": 0}}, "HSE06-D3(BJ) against r²SCAN+rVV10": {"on_each_member's_sign": {"agree": 4, "disagree": 0}, "on_each_pair's_order": {"agree": 6, "disagree": 0}, "mean_difference": 0.045, "mean_absolute_difference_as_percent_of_the_mean_size": 2.2, "mean_absolute_difference_in_changes_between_members_as_percent_of_their_mean_size": 2.7}, "rev-vdW-DF2 against r²SCAN+rVV10": {"on_each_member's_sign": {"agree": 4, "disagree": 0}, "on_each_pair's_order": {"agree": 6, "disagree": 0}, "mean_difference": -0.103, "mean_absolute_difference_as_percent_of_the_mean_size": 5.0, "mean_absolute_difference_in_changes_between_members_as_percent_of_their_mean_size": 4.2}, "RPBE against r²SCAN+rVV10": {"on_each_member's_sign": {"agree": 4, "disagree": 0}, "on_each_pair's_order": {"agree": 6, "disagree": 0}, "mean_difference": -0.41, "mean_absolute_difference_as_percent_of_the_mean_size": 20.0, "mean_absolute_difference_in_changes_between_members_as_percent_of_their_mean_size": 12.5}}}]}